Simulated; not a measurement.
{"formula": "Mg2ZnMoO6", "space_group": "R3", "property": "large polarons", "method": {"name": "r²SCAN, by Fröhlich's model and Feynman's solution of it, from the band masses, the Born charges and the vibrations at Γ", "program": "dft", "known_error": "In our tests on six simple semiconductors and halides, the electrons' coupling lay within 20% of the value that follows from measurements in five (listed by Devreese, arXiv:cond-mat/0004497) and was half of it in CuCl (whose measured phonon we took from memory), and holes, edges of d or f bands and compounds of Pb, Bi or Po weren't tested."}, "notes": ["Masses are in electron masses, at the polar phonons' energy from each band edge, and α is the Fröhlich coupling. The model leaves out short-range forces, which can trap a carrier whatever its α.", "Here k is in the reciprocal vectors of the cell that is given.", "The remaining notes are on the crystal's structure and ground state.", "The gap in r²SCAN is typically 20 to 30% too narrow, by our tests."], "structure": {"cell": {"a": 5.165, "c": 14.15}, "sites": [["Mg", "3a", 0, 0, 0], ["Mg", "3a", 0, 0, 0.4951], ["Zn", "3a", 0, 0, 0.7503], ["Mo", "3a", 0, 0, 0.2918], ["O", "9b", 0.021, 0.3426, 0.9049], ["O", "9b", 0.0477, 0.6746, 0.0602]], "relaxed_in": "r²SCAN", "starting_structure": "a calculated one from the Alexandria database"}, "values": {"electron_frohlich_coupling": null, "electron_polaron_binding_meV": null, "electron_polaron_mass_m_e": null, "hole_frohlich_coupling": 3.74, "hole_polaron_binding_meV": 244, "hole_polaron_mass_m_e": null, "mean_longitudinal_polar_phonon_meV": 64}, "ground_state": {"method": "r²SCAN", "program": "dft", "energy_above_hull_meV_per_atom": 47, "magnetic_order": "none"}, "notes_on_the_results": {"notes": ["ε∞ is 4.31 and ε₀ is 15.2, and 1/ε∞ − 1/ε₀, as a mean over directions, is 0.166. The longitudinal polar modes that screen most lie between 28 and 104 meV. One mean stands for them only roughly.", "Electrons, at the zone-boundary point k = (0, 0, 1.5): the conductivity mass is 2.1, and α uses ⟨√m⟩² = 2.2. Summed over the polar modes, α is 3.89, and with a mean phonon of 62 meV the length √(ħ/2mω) is 5.3 Å. The polaron is bound by 255 meV, and its mass is 6.0. With the band's anisotropy, the coupling adds to the polaron's mass, to first order, as α = 4.51 would in a round band. By direction and band, the masses run from about 1.3 to 9.8 or more, so one mass stands for them only roughly. So heavy a carrier, with so short a length, may really be a small polaron, which this model doesn't describe. The band is no ellipsoid, and by a rough estimate its warping could change the polaron's mass by a tenth to a fifth. None of these numbers for the electrons counts as a value, since in r²SCAN another valley at the zone-boundary point k = (0, 0.5, 1), or a flat stretch of the band, lies within 0.05 eV of their edge, and the model leaves that out.", "Holes, at a point near k = (0, 0, 0.71): the conductivity mass is 1.9, and α uses ⟨√m⟩² = 2.0. Summed over the polar modes, α is 3.74, and with a mean phonon of 62 meV the length √(ħ/2mω) is 5.6 Å. The polaron is bound by 244 meV, and its mass is 5.8. With the band's anisotropy, the coupling adds to the polaron's mass, to first order, as α = 4.62 would in a round band. By direction and band, the masses run from about 1.2 to 11 or more, so one mass stands for them only roughly. So heavy a carrier, with so short a length, may really be a small polaron, which this model doesn't describe. The band is no ellipsoid, and by a rough estimate its warping could change the polaron's mass by over a fifth. So the polaron's mass counts as no value.", "Each band within 0.12 eV of an edge is calculated out to 0.4 Å⁻¹ from it, and interpolated smoothly between the calculated directions. The conductivity mass is from the carriers' mean squared speed in those bands, by Boltzmann's weights. Their kT is set to two fifths of the phonons' energy, so that a parabolic band's current would be carried at that energy.", "For the coupling and the range of masses, a band is taken as a parabola in each direction, which understates α and the polaron's mass where it flattens further out. Where it doesn't reach the phonons' energy, the parabola is fitted where it comes nearest to that, and is rough. In the coupling, a split-off band counts by its Boltzmann factor at 300 K, or is left out if it's over 0.04 eV away and flat in some direction. A polaron's mass is the conductivity mass times the factor that Feynman's whole solution gives for the ellipsoid that best fits its band."]}, "run_times": {"this_property": ["r²SCAN DFPT Γ-point phonons, permittivity and Born charges with their ground state (10 atoms, 162 k-points, further k-points of its own for the field's response): 41 s on 16 vCPUs (Intel Xeon).", "r²SCAN single point with band energies, 6 runs (10 atoms, 98 k-points): from 7 s (bands at 7 k-points) to 28 s (bands at 134 k-points) on 4 vCPUs (Intel Xeon), summing to 87 s.", "Together these used 17 vCPU-minutes."]}}